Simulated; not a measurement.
{"formula": "Mg2V2O7", "space_group": "P-1", "property": "point defect", "of": {"defect": "Eu on Mg's site", "site": ["Mg", "2i", 0.0738, 0.2869, 0.5832]}, "method": {"name": "r²SCAN supercell at one k-point, searched from several starting structures in PBEsol, corrected for its size, and set against HSE06's band edges", "program": "VASP 6.6.1, with our DFT code for the band edges and the permittivity, and pydefect 0.10.1 for the correction", "known_error": "Levels of a 4f shell weren't checked against measurement, but in r²SCAN Eu's lay 1.1 and 2.9 eV nearer the valence band, in two crystals, than an empirical model of spectra puts them; formation energies were 0.5 eV off for Schottky and Frenkel pairs, nearly all in halides, and a like calculation of neutral oxygen vacancies was 0.8 eV off."}, "notes": ["Where Eu has a partly filled d or f shell, its levels are less sure, since r²SCAN misplaces such a shell. Spin–orbit coupling is left out, though it is strong in the f shell of Eu.", "The remaining notes are on the crystal's structure and ground state.", "A real form can lie above another if it is made at high pressure or temperature. DFT can also misrank two forms, as r²SCAN puts rutile above anatase, and hcp Co above bcc.", "In our tests on thirteen oxides of pentavalent V, the gap in r²SCAN was from 13% narrower than the measured one to 30% wider, and more often wider."], "caution": "Some of these results are doubtful; see the notes after them.", "values": {"host_band_gap_eV": 4.32, "stable_charges": [2, 1, 0], "transition_levels": [{"charges": "+2/+1", "above_valence_band_eV": 0.47, "below_conduction_band_eV": 3.85}, {"charges": "+1/0", "above_valence_band_eV": 2.79, "below_conduction_band_eV": 1.53}], "formation_energy_with_fermi_level_at_valence_band_top_eV": {"+2": -2.51, "+1": -2.04, "0": 0.74}, "formation_energy_with_fermi_level_in_mid_gap_eV": 0.11, "growth_for_these_energies": {"favours_the_defect": "most", "chemical_potentials_from_elements_at_0_K_eV": {"Eu": -6.1, "Mg": -4.45}, "in_equilibrium_with": ["solid Mg₃V₂O₈ from the Materials Project", "solid V₉O₁₇", "solid EuVO₄ from the Materials Project"]}, "unpaired_electrons": {"+2": 5, "+1": 6, "0": 7}, "capture_of_a_carrier": {"charge_before": 0, "captures": "hole", "zero_phonon_line_eV": 2.79, "relaxation_energy_eV": 0.51, "mean_phonon_energy_meV": 82, "huang_rhys_factor": 6.2, "classical_barrier_to_nonradiative_capture_eV": 2.58, "emission_peak_if_radiative_eV": 2.28, "emission_width_at_300_K_eV": 0.5}}, "structure": {"cell": {"a": 4.93, "b": 5.407, "c": 10.593, "alpha": 101.01, "beta": 102.38, "gamma": 98.56}, "sites": [["Mg", "2i", 0.012, 0.2896, 0.084], ["Mg", "2i", 0.0738, 0.2869, 0.5832], ["V", "2i", 0.3575, 0.2905, 0.8634], ["V", "2i", 0.4621, 0.1524, 0.3598], ["O", "2i", 0.1325, 0.4599, 0.7863], ["O", "2i", 0.1925, 0.0784, 0.933], ["O", "2i", 0.2095, 0.0543, 0.4379], ["O", "2i", 0.2642, 0.6147, 0.5402], ["O", "2i", 0.2929, 0.5813, 0.0449], ["O", "2i", 0.317, 0.2636, 0.2345], ["O", "2i", 0.3981, 0.1193, 0.7096]], "relaxed_in": "r²SCAN", "starting_structure": "a measured one from the Crystallography Open Database"}, "ground_state": {"method": "r²SCAN", "program": "our DFT code", "energy_above_hull_meV_per_atom": 9, "magnetic_order": "none"}, "notes_on_the_results": {"notes": ["Charges from +3 to −1 were calculated, in a supercell of 88 atoms whose images lie 10.5 Å apart. There, at one mean-value k-point, away from Γ, VASP relaxed 84 defect structures with PBEsol, and then, with r²SCAN, the best at each charge that the defect held. A relaxation stops, often at its first step in the second functional, once it is predicted to gain under 4 meV more in the first or 8 meV in the second, and that gain is counted. One that runs out of steps may have up to 50 meV left. The size correction (after Kumagai and Oba) uses a static permittivity of 7.6 to 18.7 by axis. Each of two sites of Mg had its own search through the charges. The numbers here are for the site Mg2, on which the defect costs least in r²SCAN, to within 0.05 eV, at a charge of 0.", "Aligned by the mean electrostatic potential, HSE06's valence-band top lies 0.70 eV below r²SCAN's, and its conduction-band bottom 0.55 eV above r²SCAN's, whose gap is 3.07 eV with the supercell's settings. Unless it is said below, a deep level stays put while those edges move, so its depth changes by that edge's shift.", "With r²SCAN, VASP also ran the states that are stable or nearly so in a larger supercell, of 176 atoms whose images lie 13.2 Å apart, but not every run there finished and came to rest. So they all keep the first cell's energies.", "At a charge of +1, with six unpaired electrons and 96% of the atoms' spin on one Eu, it has 6 O at 2.24 to 2.39 Å, where Mg had 6 O at 2.06 to 2.27 Å. At a charge of 0, with seven unpaired electrons and 89% of the atoms' spin on one Eu, it has 6 O at 2.23 to 2.42 Å, where Mg had 6 O at 2.06 to 2.27 Å. At a charge of +2, with five unpaired electrons and 82% of the atoms' spin on one Eu, it has 6 O at 2.21 to 2.36 Å, where Mg had 6 O at 2.06 to 2.27 Å.", "At a charge of 0 the defect can capture a hole from the valence-band top, which frees 2.79 eV. The atoms then move, by 1.7 amu^½ Å in mass-weighted distance, and give 0.51 eV to phonons, so the emission peaks at 2.28 eV. Of that relaxation, 0.29 eV is the correction for the cell's size, mostly for the ions' polarisation beyond it. The motion and its forces are only those within the cell. By the forces that set off that motion, the phonons' mean energy is 82 meV, and so the Huang–Rhys factor is 6.2. That makes the band 0.48 eV wide at half its height in the cold, and 0.50 eV at 300 K. The two states' parabolas cross 2.6 eV up, which is the classical barrier to capture without light. Any error in HSE06's gap passes into these energies. Stiff modes rule the phonons' mean energy, so the Huang–Rhys factor is a lower bound. This isn't the light of a transition within Eu's own d or f shells, which wasn't calculated. The hole is taken from its band's edge, though by this method it first traps itself in this crystal, by 0.74 eV, which would lower the zero-phonon line by as much. In our tests in GaN, this method's emission peaks were 0.15 to 0.9 eV too low.", "The levels on the other site are only for information, and are from r²SCAN's energies, counted from HSE06's valence-band top. On Mg1 it costs 0.57 eV more in mid-gap, and has (+2/+1) at 0.41 eV; (+1/0) at 2.74 eV; (0/−1) at 3.56 eV.", "O₂ is taken as no richer than at 1000 K and 1 bar, and all else is at 0 K. With the Fermi level less than 2.04 eV above the valence-band top its energy is below zero, so it would form until it had pushed the Fermi level back.", "The level (+2/+1) lies inside r²SCAN's own valence band, and would leave the gap if it moved with that edge to HSE06's. By this method, the last hole at a charge of +2 is bound hardly more deeply, if at all, than one that traps itself in the perfect crystal, which gains 0.74 eV with its self-interaction avoided. So it may belong or pass to the host, and that charge may not be stable. Each charge's spin was set by Hund's rule. Only the nearest neighbours are listed, so longer bonds may be left out. An element's sites are numbered in the order in which the structure lists them. In such a compound of V, HSE06's gap may be too wide as well as too narrow, and the levels' depths err with it. The edges' error also passes into the formation energies of charged states, and of those with a shallow or localised carrier.", "The remaining notes are on the crystal's structure and ground state.", "The crystal lies 9 meV per atom above another structure of this formula, a measured one (COD 9009746) in space group P2_1/c."]}, "run_times": {"this_property": ["Our DFT code, r²SCAN single point (22 atoms, 40 k-points): 23 s on 4 vCPUs (Intel Xeon).", "Our DFT code, HSE06 single point with band energies (22 atoms, 24 k-points, bands at 5 k-points): 97 s on 16 vCPUs (AMD EPYC).", "Our DFT code, r²SCAN single point with band energies (22 atoms, 84 k-points, bands at 4 k-points): 7 s on 16 vCPUs (AMD EPYC).", "Our DFT code, r²SCAN DFPT Γ-point phonons, permittivity and Born charges with their ground state (22 atoms, 40 k-points, further k-points of its own for the field's response): 5 s on one H100 GPU.", "pydefect, finite-size charge corrections, 89 runs: 2 to 4 s each on 4 vCPUs, summing to 3.5 min.", "Its runs, timed or not, include those on the perfect crystal, and any on an element, but not those behind its hull of competing phases."]}}